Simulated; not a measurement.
{"formula": "BaNdGaO4", "space_group": "P2_12_12_1", "property": "point defect", "of": {"defect": "Nd on Ga's site"}, "method": {"name": "r²SCAN supercell at one k-point, searched from several starting structures in PBEsol, corrected for its size, and set against HSE06's band edges, with the 4f electrons of Nd held in the core, as many as Nd³⁺ has", "program": "VASP 6.6.1, with our DFT code for the band edges and the permittivity, and pydefect 0.10.1 for the correction", "known_error": "This sort of defect wasn't checked systematically, but donors' levels deeper than 0.1 eV were 0.4 eV from measured ones on average, and anion vacancies' 0.6 eV; any level at which the 4f shell of Nd gains or loses an electron is missing, and so is any charge that needs one, and localised holes were up to 0.8 eV too deep; formation energies were 0.5 eV off for Schottky and Frenkel pairs, nearly all in halides, and a like calculation of neutral oxygen vacancies was 0.8 eV off."}, "notes": ["Charges from +2 to −2 were calculated, in a supercell of 112 atoms whose images lie 12.2 Å apart. There, at one mean-value k-point, away from Γ, VASP relaxed 19 defect structures with PBEsol, and then, with r²SCAN, the best at each charge that the defect held. A relaxation stops, often at its first step in the second functional, once it is predicted to gain under 4 meV more in the first or 8 meV in the second, and that gain is counted. One that runs out of steps may have up to 50 meV left. The size correction (after Kumagai and Oba) uses a static permittivity of 17.2 to 19.2 by axis.", "Aligned by the mean electrostatic potential, HSE06's valence-band top lies 0.76 eV below r²SCAN's, and its conduction-band bottom 0.23 eV above r²SCAN's, whose gap is 4.49 eV with the supercell's settings. The 4f electrons of Nd are held in the core, so any band edge, level or trapping that they would bring is left out. Unless it is said below, a deep level stays put while those edges move, so its depth changes by that edge's shift.", "The remaining notes are on the crystal's structure and ground state.", "Nd is calculated as trivalent, with its 4f electrons held in the core, so their moment and levels are left out. Its PAW file is pslibrary's, regenerated with an added f projector that was set by agreement with VASP.", "The gap in r²SCAN is usually too narrow, but the 4f levels that are left out, above all Pr's and Tb's, can really lie inside a wide gap, and make the real one narrower still."], "caution": "Some of these results are doubtful; see the notes after them.", "structure": {"cell": {"a": 5.861, "b": 7.113, "c": 9.942}, "sites": [["Ba", "4a", 0.0058, 0.0797, 0.4211], ["Nd", "4a", 0.0136, 0.2476, 0.7996], ["Ga", "4a", 0.0134, 0.5347, 0.4172], ["O", "4a", 0.0009, 0.9017, 0.9227], ["O", "4a", 0.1648, 0.7504, 0.4707], ["O", "4a", 0.2436, 0.4469, 0.3036], ["O", "4a", 0.2445, 0.9859, 0.183]], "relaxed_in": "r²SCAN", "starting_structure": "a measured one from the Crystallography Open Database"}, "values": {"host_band_gap_eV": 5.47, "stable_charges": [2, 1, 0, -2], "transition_levels": [{"charges": "+2/+1", "above_valence_band_eV": null, "below_conduction_band_eV": null}, {"charges": "+1/0", "above_valence_band_eV": 0.92, "below_conduction_band_eV": 4.55, "kind": "hole localised at the defect"}, {"charges": "0/-2", "above_valence_band_eV": 4.4, "below_conduction_band_eV": 1.07}], "formation_energy_with_fermi_level_at_valence_band_top_eV": {"+2": 0.55, "+1": 0.83, "0": 1.75, "-1": 6.55, "-2": 10.56}, "formation_energy_with_fermi_level_in_mid_gap_eV": 1.75, "growth_for_these_energies": {"favours_the_defect": "most", "chemical_potentials_from_elements_at_0_K_eV": {"Nd": -3.2, "Ga": -0.19}, "in_equilibrium_with": ["solid Ba₆Nd₂Ga₄O₁₅ from the Materials Project", "solid Nd₂O₃ from the Materials Project"]}, "opposite_growth": {"chemical_potentials_from_elements_at_0_K_eV": {"Nd": -3.6, "Ga": -0.04}, "in_equilibrium_with": ["solid Ba₃Ga₄O₉ from the Materials Project", "solid Nd₃GaO₆ from the Materials Project"], "adds_to_formation_energy_eV": 0.55}, "unpaired_electrons_outside_4f_shells": {"+2": 0, "+1": 1, "0": 0, "-2": 0}, "capture_of_a_carrier": {"charge_before": -2, "captures": "hole", "zero_phonon_line_eV": 4.01, "relaxation_energy_eV": 1.26, "mean_phonon_energy_meV": 47, "huang_rhys_factor": null, "classical_barrier_to_nonradiative_capture_eV": 1.5, "emission_peak_if_radiative_eV": 2.75, "emission_width_at_300_K_eV": 0.68}}, "ground_state": {"method": "r²SCAN", "program": "our DFT code", "energy_above_hull_meV_per_atom": 0, "magnetic_order_without_4f_moments": "none"}, "notes_on_the_results": {"notes": ["The level (+2/+1) isn't settled, since if the localised hole comes out too deep, it comes out too near the valence band. The crossing (+2/0) doesn't depend on that, and lies 0.60 eV above the valence-band top. At the level (+1/0) the hole is localised on a pair of O that were 2.63 Å apart. Its energy is taken from the orbital that it empties, in the distorted cell with that orbital filled, since r²SCAN would spread it out, and moves with the valence-band top from r²SCAN to HSE06. The level (0/−2) takes more than one electron at once (negative U), and there the charge −1 lies 0.39 eV higher.", "At a charge of 0, it has 5 O at 2.15 to 2.42 Å, where Ga had 4 O at 1.85 Å, and lies 0.3 Å off the site. At a charge of +2, it has 6 O at 2.22 to 2.45 Å, where Ga had 4 O at 1.85 Å, and lies 1.0 Å off the site, and 2 O atoms have moved 0.8 to 1.0 Å off their sites, and two O have formed a bond of 1.51 Å. At a charge of −2, it has 6 O at 2.20 to 2.62 Å, where Ga had 4 O at 1.85 Å, and lies 0.4 Å off the site, and 2 O atoms have moved 1.0 Å off their sites. At a charge of +1 the defect has the localised hole. It is shared by two O, which close from 2.63 to 2.26 Å and hold 50% and 34% of its orbital.", "At a charge of −2 the defect can capture a hole from the valence-band top, which frees 4.01 eV. The atoms then move, by 7.4 amu^½ Å in mass-weighted distance, and give 1.26 eV to phonons, so the emission peaks at 2.75 eV. Of that relaxation, 0.24 eV is the correction for the cell's size, mostly for the ions' polarisation beyond it. The motion and its forces are only those within the cell. By the forces that set off that motion, the phonons' mean energy is 47 meV, and so the Huang–Rhys factor is 27. That makes the band 0.57 eV wide at half its height in the cold, and 0.68 eV at 300 K. The two states' parabolas cross 1.5 eV up, which is the classical barrier to capture without light. Any error in HSE06's gap passes into these energies. This capture is at the level (−1/−2), 4.01 eV above the valence-band top and 1.47 eV below the conduction-band bottom. That isn't among the levels above, since the state at a charge of −1 misses being stable by 0.39 eV where it comes nearest. In that state, with one unpaired electron and 51% of the atoms' spin on one Ga and one O, it has 5 O at 2.17 to 2.38 Å, where Ga had 4 O at 1.85 Å, and lies 0.3 Å off the site. Stiff modes rule the phonons' mean energy, and far softer ones the atoms' motion, so that Huang–Rhys factor can't be trusted. This isn't the light of a transition within Nd's own d or f shells, which wasn't calculated. The hole is taken from its band's edge, though by this method it first traps itself in this crystal, by 0.59 eV, which would lower the zero-phonon line by as much. In our tests in GaN, this method's emission peaks were 0.15 to 0.9 eV too low.", "By this method a hole also traps itself in the perfect crystal, by 0.59 eV, so no more than the rest of its depth binds it to the defect.", "These numbers aren't settled, and are only for information. Counted from the valence-band top, the runs put the level (+2/+1) at 0.28 eV.", "O₂ is taken as no richer than at 1000 K and 1 bar, and all else is at 0 K. With the Fermi level less than 0.20 eV below the conduction-band bottom its energy is below zero, so it would form until it had pushed the Fermi level back. The supercell's shape and volume were held, and the strain around this Nd reaches its images, so the formation energies may be too high or too low.", "By this method, but for the move of the conduction-band bottom to HSE06's, the last electron at a charge of −2 is bound hardly more deeply, if at all, than one that traps itself in the perfect crystal, which gains 0.83 eV with its self-interaction avoided. So it may belong or pass to the host, and that charge may not be stable. An electron that might trap itself beside it wasn't sought. This Nd has no valence electron left to give once the defect's charge is 0, so at +2 the further holes are on the host's atoms. Only the nearest neighbours are listed, so longer bonds may be left out. HSE06 often makes so wide a gap too narrow, by a few tenths of an eV or, in the widest, by over 2 eV, so levels may lie further from one edge or both than is given, and one just inside the true gap may be missed. The edges' error also passes into the formation energies of charged states, and of those with a shallow or localised carrier."]}, "run_times": {"this_property": ["Our DFT code, r²SCAN single point (28 atoms, 24 k-points): 18 s on 4 vCPUs (AMD EPYC).", "Our DFT code, HSE06 single point with band energies (28 atoms, 18 k-points, bands at 2 k-points): 4.8 min on 16 vCPUs (Intel Xeon).", "Our DFT code, r²SCAN single point with band energies (28 atoms, 60 k-points, bands at 4 k-points): 39 s on 4 vCPUs (AMD EPYC).", "Our DFT code, r²SCAN DFPT Γ-point phonons, permittivity and Born charges with their ground state (28 atoms, 24 k-points, 96-point k-mesh for the field's response in a reduced basis): 17 min on 16 vCPUs (AMD EPYC).", "pydefect, finite-size charge corrections, 25 runs: 2 to 6 s each on 4 vCPUs (AMD EPYC), summing to 77 s.", "Its runs, timed or not, include those on the perfect crystal, and any on an element, but not those behind its hull of competing phases."]}}